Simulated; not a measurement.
{"formula": "Cu2SeBr3", "space_group": "C2/m", "property": "orbital make-up of the electronic states", "method": {"name": "r²SCAN+rVV10, with Löwdin's projections of the states", "program": "our DFT code", "known_error": "In our tests on 61 crystals, our DFT code and VASP agreed within 0.05 eV on a centre and 1 point on a share nine times in ten, but another choice of orbitals often changes a share by 10 to 60% of itself, and typically moves a centre by 0.1 eV, or by 0.3 for an early metal's d and 0.7 for a metal's p."}, "notes": ["Our DFT code projects the states on free atoms' orbitals, made orthogonal by Löwdin's method, and our own script averages over energy, so counts and shares are approximate.", "A shell's centre is the mean energy of the middle 80% of its filled states, over all its element's atoms, and its marks are the means around their 10% and 90% points. Its count includes its share of the bonds, so a formally empty shell has one too.", "Energies are from the Fermi level, and states are counted down to −12 eV, or −17 for Se 4p and Br 4p. A shell may have gaps between its marks, so its centre is a mean and needn't be a level. Weight in a distant band can pull a mark far out, and the centre too.", "Densities of states are of both spins, and are converged to about 5%, except beside narrow peaks and in dips. Those at the Fermi level are averaged over about 0.1 eV, so beside a steep edge they take in its tail.", "The rest of the states lies in shells that aren't named, such as most elements' outer s, or in no orbital, as between the atoms. Most metals' empty p shells aren't projected on, so their neighbours' counts and shares take in part of that weight.", "These states are calculated without spin–orbit coupling, which would split Br 4p and Se 4p.", "The remaining notes are on the crystal's structure and ground state.", "r²SCAN binds monovalent Cu in halides too weakly against divalent Cu and the metal, by 0.3 to 0.5 eV for each Cu atom in our tests against measurement. So it makes the real CuCl, CuBr and CuI unstable, and halides with less Cu too stable.", "Without a U, r²SCAN+rVV10 can turn an insulating oxide or halide with moments into a metal.", "r²SCAN+rVV10 can give a metal moments that are too large, or that the real one lacks, and can choose the wrong order."], "caution": "The crystal's structure or ground state is in some doubt; see the notes after the results.", "structure": {"cell": {"a": 13.755, "b": 3.774, "c": 12.564, "beta": 102.98}, "sites": [["Cu", "4i", 0.1425, 0, 0.1148], ["Cu", "4i", 0.2236, 0, 0.4015], ["Se", "4i", 0.4154, 0, 0.9965], ["Br", "4i", 0.0726, 0, 0.2702], ["Br", "4i", 0.1629, 0, 0.5744], ["Br", "4i", 0.3184, 0, 0.1629]], "relaxed_in": "r²SCAN+rVV10", "starting_structure": "a calculated one from the Alexandria database"}, "values": {"filled_shells": {"Cu 3d": {"electrons_per_atom": 9.6, "centre_eV": -1.92, "lower_mark_eV": -3.6, "upper_mark_eV": -0.6}, "Se 4p": {"electrons_per_atom": 4.1, "centre_eV": -3.92, "lower_mark_eV": null, "upper_mark_eV": -0.7}, "Br 4p": {"electrons_per_atom": 5.4, "centre_eV": -2.77, "lower_mark_eV": -4.7, "upper_mark_eV": -0.6}}, "states_at_the_fermi_level_per_eV_per_atom": 0.43, "mean_states_per_eV_per_atom_in_ranges_from_the_fermi_level": {"−1.5 to 0 eV": 1.39, "−0.3 to 0 eV": 0.77, "0 to 0.3 eV": 0.37, "0 to 1.5 eV": 0.22}, "shares_at_the_fermi_level_percent": {"Cu 3d": 48, "Br 4p": 40, "Se 4p": 10, "the rest": 2}, "states_at_the_fermi_level_per_eV_per_atom_of_its_element": {"Cu 3d": 0.63, "Se 4p": 0.26, "Br 4p": 0.34}}, "ground_state": {"method": "r²SCAN+rVV10", "program": "our DFT code", "energy_above_hull_meV_per_atom": 90, "magnetic_order": "ferromagnetic", "kind_of_order_is_decided_in_this_method": false}, "notes_on_the_results": {"notes": ["Part of Se 4p lies far down, among the s bands, which pull its lower mark down to −6.6 eV, so that isn't given as a value.", "Within 1.5 eV of the Fermi level the density of states, per eV and atom and averaged over about 0.1 eV, is highest (1.89) at −0.85 eV. It stays above half of that from −2.43 to −0.23 eV, which reaches beyond those 1.5 eV. Within 1.5 eV of the Fermi level it is lowest (0.000) at the upper end of that range.", "The remaining notes are on the crystal's structure and ground state.", "The crystal's relaxation moved far from the starting structure.", "The magnetic order is undecided, since the lowest states are too close to rank with confidence."]}, "run_times": {"this_property": ["Our DFT code, r²SCAN+rVV10 single point with density of states (12 atoms, 300 k-points, 1,944-point k-mesh for the density of states, spin-polarised): 4.6 min on 16 vCPUs (Intel Xeon)."]}}